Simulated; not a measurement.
{"formula": "CoSeO4·H2O", "space_group": "C2/c", "property": "band gap", "method": {"name": "HSE06, without phonons or spin–orbit coupling", "program": "dft", "known_error": "In our tests on 44 magnetic insulators of 3d metals, HSE06 missed the measured gap, mostly an edge of absorption, by 0.7 eV on average, and was usually too wide."}, "notes": ["Whether the gap is direct is judged in the zone of the magnetic cell, which is twice as large as the crystal's primitive cell and folds its bands.", "Excitations within a partly filled d shell can absorb light far below this gap.", "The remaining notes are on the crystal's structure and ground state.", "r²SCAN+U can choose the wrong magnetic order, or give one to a crystal that really has none."], "values": {"band_gap_eV": 4.44, "gap_type": "direct", "least_direct_gap_eV": 4.44, "sizes_of_the_largest_moments_within_atomic_spheres_μB": {"Co": 2.63}}, "structure": {"cell": {"a": 7.064, "b": 8.055, "c": 7.563, "beta": 116.59}, "sites": [["Co", "4c", 0.25, 0.25, 0], ["H", "8f", 0.0792, 0.0473, 0.7013], ["Se", "4e", 0, 0.4133, 0.25], ["O", "4e", 0, 0.8801, 0.25], ["O", "8f", 0.0108, 0.2977, 0.0765], ["O", "8f", 0.2154, 0.4691, 0.8482]], "relaxed_in": "r²SCAN+U (U = 2.3 eV on Co)", "starting_structure": "a calculated one from the Materials Project"}, "ground_state": {"method": "r²SCAN+U", "program": "dft", "energy_above_hull_meV_per_atom": 0, "band_gap_eV": 3.48, "magnetic_order": "antiferromagnetic"}, "run_times": {"this_property": ["HSE06 single point with band energies (36 atoms, 20 k-points, bands at 6 k-points, spin-polarised): 2.1 min on 16 vCPUs (AMD EPYC)."]}}